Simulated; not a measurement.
{"formula": "Ba2InNbO6", "space_group": "Fm-3m", "property": "shifts of the vibrations at Γ with pressure", "method": {"name": "harmonic modes at Γ, from force constants by perturbation theory in r²SCAN, in cells with 2% less and more volume, with the shape and atoms relaxed", "program": "The DFT code, with our own scripts for the modes and their slopes", "known_error": "In our tests on 14 insulators without moments, half of 62 measured slopes, all under 10 cm⁻¹ per GPa, were met within 0.4, and nine in ten within 1.1."}, "notes": ["A Grüneisen parameter is −d ln ν/d ln V, and a slope is that times the frequency over the bulk modulus, both at zero pressure and 0 K.", "In our tests, two codes' Grüneisen parameters differed by up to 0.15 for lines above 170 cm⁻¹, and mostly by up to 0.4 for those from 90 to 150, and none under 90 was compared. For a line near 90 cm⁻¹ that pressure softens fast, they were −5.9 and −4.4.", "Polar modes are taken at their transverse frequencies.", "The remaining notes are on the crystal's structure and ground state.", "In a wide-gap oxide of Ti, V, Nb, Ta, Mo or W, the gap in r²SCAN is typically 0 to 15% below the measured edge of absorption, by our tests."], "values": {"highest_mode_slope_cm-1_per_GPa": 7.4, "highest_mode_gruneisen_parameter": 1.45, "least_gruneisen_parameter_of_modes_from_50_cm-1": -3.5, "modes": [{"frequency_cm-1": 65, "symmetry": "T1g", "allowed_in": "neither Raman nor infrared", "gruneisen_parameter": -3.5, "slope_cm-1_per_GPa": -1.4, "kinetic_energy_and_motion": "O 100%"}, {"frequency_cm-1": 108, "symmetry": "T2g", "allowed_in": "Raman", "gruneisen_parameter": 2.4, "slope_cm-1_per_GPa": 1.7, "kinetic_energy_and_motion": "Ba 100%"}, {"frequency_cm-1": 118, "symmetry": "T1u", "allowed_in": "infrared", "gruneisen_parameter": 3.2, "slope_cm-1_per_GPa": 2.5, "kinetic_energy_and_motion": "Ba 52%, O 23%"}, {"frequency_cm-1": 213, "symmetry": "T1u", "allowed_in": "infrared", "gruneisen_parameter": 1.98, "slope_cm-1_per_GPa": 2.7, "kinetic_energy_and_motion": "In 54%, O 45%"}, {"frequency_cm-1": 226, "symmetry": "T2u", "allowed_in": "neither Raman nor infrared", "gruneisen_parameter": 0.24, "slope_cm-1_per_GPa": 0.3, "kinetic_energy_and_motion": "O 100%"}, {"frequency_cm-1": 304, "symmetry": "T1u", "allowed_in": "infrared", "gruneisen_parameter": 0.73, "slope_cm-1_per_GPa": 1.4, "kinetic_energy_and_motion": "Nb 70%, O 18%"}, {"frequency_cm-1": 383, "symmetry": "T2g", "allowed_in": "Raman", "gruneisen_parameter": 0.52, "slope_cm-1_per_GPa": 1.3, "kinetic_energy_and_motion": "O 100%"}, {"frequency_cm-1": 519, "symmetry": "Eg", "allowed_in": "Raman", "gruneisen_parameter": 2.73, "slope_cm-1_per_GPa": 9.0, "kinetic_energy_and_motion": "O 100%; stretches Nb–O"}, {"frequency_cm-1": 560, "symmetry": "T1u", "allowed_in": "infrared", "gruneisen_parameter": 2.32, "slope_cm-1_per_GPa": 8.3, "kinetic_energy_and_motion": "O 97%; stretches Nb–O"}, {"frequency_cm-1": 797, "symmetry": "A1g", "allowed_in": "Raman", "gruneisen_parameter": 1.45, "slope_cm-1_per_GPa": 7.4, "kinetic_energy_and_motion": "O 100%; stretches Nb–O"}], "bulk_modulus_GPa": 157}, "structure": {"cell": {"a": 8.307}, "sites": [["Ba", "8c", 0.25, 0.25, 0.25], ["In", "4a", 0, 0, 0], ["Nb", "4b", 0.5, 0.5, 0.5], ["O", "24e", 0.2603, 0, 0]], "relaxed_in": "r²SCAN", "starting_structure": "a calculated one from the Materials Project"}, "ground_state": {"method": "r²SCAN", "program": "dft", "energy_above_hull_meV_per_atom": 0, "magnetic_order": "none"}, "notes_on_the_results": {"notes": ["A separate calculation of its harmonic spectrum, by frozen waves, found no imaginary mode at its own wavevectors."]}, "run_times": {"this_property": ["r²SCAN relaxation in a fixed cell, 3 runs (10 atoms, 7×7×7 k-mesh): from 5 s (1 step) to 15 s (3 steps) on 4 vCPUs (AMD EPYC), summing to 27 s.", "r²SCAN DFPT Γ-point phonons with their ground state, 3 runs (10 atoms, 4×4×4 k-mesh): 18 to 34 s each on 4 vCPUs (AMD EPYC), summing to 83 s.", "Together these used 7.3 vCPU-minutes."]}}